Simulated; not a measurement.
{"formula": "Ca5Ti2N6", "space_group": "P-1", "property": "spin–orbit splittings at the band edges", "method": {"name": "r²SCAN with spin–orbit coupling", "program": "dft", "known_error": "In our tests on 11 semiconductors with no atom heavier than tellurium, r²SCAN's split-off energies were typically 5% under the measured ones (in Carrier and Wei, arXiv:cond-mat/0403409), while its gaps are usually too narrow, and its spin splittings have had only one test against measurement (Sakano et al., arXiv:1205.3005)."}, "notes": ["The bands, and so the gap, were made self-consistent with spin–orbit coupling, with no atom moved.", "The crystal has an inversion, which with time reversal keeps every level twofold, so no band's spins are split.", "Coordinates of k are in the reciprocal axes of the conventional cell.", "The remaining notes are on the crystal's structure and ground state.", "The gap in r²SCAN is typically 20 to 30% too narrow, by our tests."], "caution": "The crystal's structure or ground state is in some doubt; see the notes after the results.", "values": {"r²SCAN_gap_without_the_coupling_eV": 2.32, "r²SCAN_gap_with_the_coupling_eV": 2.32, "valence_top_at": "near k = (0.5, −0.25, 0.17)", "conduction_bottom_at": "Γ", "valence_spin_splitting_meV": 0, "valence_spin_splitting_coefficient_α_eV_Å": 0, "conduction_spin_splitting_meV": 0, "conduction_spin_splitting_coefficient_α_eV_Å": 0}, "structure": {"cell": {"a": 6.005, "b": 8.882, "c": 8.777, "alpha": 108.3, "beta": 109.64, "gamma": 102.81}, "sites": [["Ca", "2i", -0.0624, 0.0141, 0.1731], ["Ca", "2i", 0.0436, 0.4226, 0.3174], ["Ca", "2i", 0.1923, 0.3974, 0.9569], ["Ca", "2i", 0.2049, 0.8843, 0.476], ["Ca", "2i", 0.3732, 0.8711, 0.1082], ["Ti", "2i", 0.4227, 0.2954, 0.6308], ["Ti", "2i", 0.5316, 0.7291, 0.7334], ["N", "2i", 0.2417, 0.1656, 0.714], ["N", "2i", 0.136, 0.2185, 0.0889], ["N", "2i", 0.3368, 0.837, 0.8136], ["N", "2i", 0.3092, 0.4865, 0.626], ["N", "2i", 0.2237, 0.6462, 0.2175], ["N", "2i", 0.3734, 0.1361, 0.3989]], "relaxed_in": "r²SCAN", "starting_structure": "a guess, made by putting other elements into another crystal's structure, and relaxing or resizing it with learned potentials"}, "ground_state": {"method": "r²SCAN", "program": "dft", "energy_above_hull_meV_per_atom": 10, "magnetic_order": "none"}, "notes_on_the_results": {"notes": ["Without the coupling, neither edge is a threefold level that lies clear of the other bands, so no split-off energy is given.", "The remaining notes are on the crystal's structure and ground state.", "The crystal's relaxation moved far from the starting structure."]}, "run_times": {"this_property": ["r²SCAN+SOC single point with band energies (26 atoms, 36 k-points, with a search for the band edges over many further k-points): 42 s on 16 vCPUs (AMD EPYC)."]}}